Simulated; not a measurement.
{"formula": "Tl4PuSe4", "space_group": "C2/m", "property": "magnetic ordering temperature, exchange couplings and magnons", "method": {"name": "r²SCAN+rVV10 fit to collinear orders' energies, with a classical Monte Carlo", "program": "The DFT code and UppASD 6.0.2", "known_error": "Our tests had too few crystals with such spins to give its error."}, "notes": ["These values belong to the calculated collinear order, which may well not be the real one, and another order would have others.", "The couplings are from the energies of collinear orders, with the relaxed crystal held. 14 runs were made, in cells of up to 36 atoms. The k-meshes have 18 to 40 points.", "The Curie–Weiss temperature is much rougher than an ordering temperature, and can have the wrong sign where couplings compete.", "With the same couplings, quantum spins S would have mean-field and Curie–Weiss temperatures (S + 1)/S times as large as these classical ones.", "The remaining notes are on the crystal's structure and ground state.", "A partly filled 5f shell has several states in r²SCAN, and a calculation can end in one that is up to 0.1 eV per atom above the lowest, with another gap and another ranking of the magnetic orders.", "r²SCAN puts the filled 5f levels of plutonium too high and the empty ones too low, so the real gap may be much wider than r²SCAN's.", "r²SCAN+rVV10 can choose the wrong magnetic order, or give one to a crystal that really has none."], "caution": "Some of these results are doubtful; see the notes after them.", "values": {"curie_temperature_K": null}, "structure": {"cell": {"a": 13.998, "b": 4.27, "c": 10.565, "beta": 120.98}, "sites": [["Tl", "4i", 0.1866, 0, 0.7589], ["Tl", "4i", 0.4215, 0, 0.5999], ["Pu", "2a", 0, 0, 0], ["Se", "4i", 0.1725, 0, 0.2955], ["Se", "4i", 0.3927, 0, 0.0583]], "relaxed_in": "r²SCAN+rVV10", "starting_structure": "a calculated one from the Alexandria database"}, "ground_state": {"method": "r²SCAN+rVV10", "program": "dft", "energy_above_hull_meV_per_atom": 0, "magnetic_order": "ferromagnetic", "kind_of_order_is_decided_in_this_method": false}, "notes_on_the_results": {"notes": ["The fit is too poor for any of the figures below to be given as a value. Such a misfit comes from couplings of more than two spins, from orbitals that are filled differently in different orders, or from longer couplings than could be fitted.", "They are fitted to E = −Σ J e·e over pairs of unit vectors, so a positive J favours parallel spins. There are 4 couplings, out to 9.4 Å, which take in those of longer bonds. Of the couplings, 1 is too small to tell from none, and taken as none. The fit misses the energies by 0.52 meV per spin, where those energies span 5.7 meV per spin. The spins are Pu 4.0 μB, by the orders' net moments. Spin–orbit coupling is left out, and the functional describes the f moments of Pu badly, so what follows may be far from the truth.", "The chief couplings in meV, each with the first atom's number of such neighbours: Pu–Pu +1.83 (2 at 4.27 Å), +0.52 (4 at 7.32 Å), +0.32 (4 at 9.44 Å).", "All of one atom's couplings add up to: Pu +7.03 meV.", "In the model this order is stable against every small turn, so no spiral, canting or other order lies lower.", "In a classical Monte Carlo (UppASD) it orders at 19 K, against 27 K in mean field. The Curie–Weiss temperature is +27 K for these classical spins.", "Magnons, by UppASD's linear spin-wave theory without anisotropy: their band is 5.5 meV wide, and the stiffness D of ħω = Dq² is 24 meV Å², the geometric mean of three principal values that run from 21 to 31. That is an exchange stiffness A of 0.14 pJ/m.", "The remaining notes are on the crystal's structure and ground state.", "The ground state's moments on plutonium are the spins alone, without the orbital moments that spin–orbit coupling brings. The real moments on plutonium, and their order, may be quite different, or they may vanish.", "The magnetic order is undecided, since the lowest states are too close to rank with confidence.", "The gap depends on the order: in r²SCAN+rVV10 and on the same k-points, another state, with opposed spins and no net moment, has a gap that is 0.06 eV wider."]}, "run_times": {"this_property": ["r²SCAN+rVV10 single point, 14 runs (spin-polarised): from 32 s (18 atoms, 40 k-points) to 5.8 min (36 atoms, 18 k-points) on 16 vCPUs, summing to 36 min.", "UppASD, classical Heisenberg Monte Carlo temperature scan with the model's ground state and spin waves (1 spin and 5 couplings per cell, supercells of some thousands of spins): 14 s on 16 vCPUs (Intel Xeon).", "Together these used 9.7 vCPU-hours."]}}